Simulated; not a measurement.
{"step": "MoOF4* → MoF4* + O*", "covered_by": "B*, 26 in the cell, or 23.2 a nm²", "face": "Mo(110)", "about": "Part of a network of reactions for the thermal atomic layer deposition of Mo on itself. The slab was cut from the crystal at rev-vdW-DF2's lattice (a = 3.149 Å), and is 6.7 Å thick, with its lowest 50% of atoms held. In rev-vdW-DF2's tests of this slab with Cl, CO and an adatom, a finer k-mesh than the energies' moved an energy of adsorption by up to 0.03 eV (1.5%), a wider cell (where the site was the same) by 0.02 eV (0.8%), and more held layers by 0.02 eV (0.9%), where the percentages are of those energies' mean size. ", "method": "Plane-wave PAW DFT in our DFT code. rev-vdW-DF2 made the structures and vibrations, from starts that learned potentials proposed, and r²SCAN+rVV10, optB88-vdW and RPBE are single points on those structures. optB88-vdW is close kin to rev-vdW-DF2, so their agreement shows little. RPBE has no dispersion, so it binds large fragments too weakly, to the slab and to each other. A star marks what is adsorbed. Energies are electronic, with no zero-point energy unless they say so. PET-MAD ran with D3 dispersion. The slab is Mo64, with its lowest 32 atoms held, in a cell of 1.12 nm² by 27.5 Å, with a dipole correction. Its k-mesh is 2×2 shifted for structures and 3×3 for energies, which are extrapolated from a Gaussian smearing of 0.2 eV. Each energy had a search for lower electronic states. rev-vdW-DF2's also tested for a magnet, and the other methods have spin only where it found one. In a bond or a structure the slab's atoms are marked (s) and the layer's (l), and z is from the slab's highest atom under the layer alone. Atoms count as bonded within 1.22 times the sum of their covalent radii plus 0.1 Å, and hollows of different stacking aren't told apart. Wavenumbers are with the slab held still, so by the reduced mass the stretch of a bond to one of its atoms is too low, by up to about half where that atom is much the lighter. The layer is held still too, so the stretch of a heavy atom's bond to one of its light atoms can be several times too low. The layer serves as the surface. Its atoms stay near their places in the lowest arrangement found in which all touch the slab, and none of the slab's moves by over about 1.8 Å. Each energy is taken against that layer alone. Whatever the equation names is added to the whole layer. Whether such a layer would form, or last at a process's temperature, isn't tested here. Each reactant and product is at its lowest found, in a cell of its own with the whole layer. But MoOF4* was sought by landing the free molecule, so a lower form may lie behind a barrier. A path may pass through such a form, and the values still count from the given one.", "the_layer_alone_in_rev-vdW-DF2": {"copies_by_their_bonds": {"B to 3 Mo": 22, "B to 4 Mo": 4}, "contacts_of_bonding_length_between_copies": {"B–B": 40}}, "search": "The learned potential PET-MAD began 18 scans and 40 guesses with the bonds half made, and refined the lowest. DFT tried 3 of its lowest paths, and a lower one may exist. Moves between sites are taken to be faster than the step.", "known_errors": ["Against 15 barriers of small molecules on Ru, Rh, Ir and NiAl, derived from measurements (three are those of functionals that match molecular beams, one of them RPBE), the mean absolute error was 0.41 eV (46% of the mean size) in rev-vdW-DF2, 0.50 (55%) in r²SCAN+rVV10, 0.35 (39%) in optB88-vdW and 0.16 (18%) in RPBE. On average rev-vdW-DF2 put the 7 from the gas 0.56 eV (77%) too low, the 5 splittings on the surface 0.29 eV (31%) too low and the 3 recombinations 0.28 eV (22%) too high. In rev-vdW-DF2, 29 differences between them of over 0.2 eV (0.87 on average) were 58% off, and 86% had the right sign. So rev-vdW-DF2 missed our pass mark (0.2 eV and 25%, with differences under 50% off and 85% right in sign). RPBE met it. Trends between faces are barely tested. No measured case had a halogen, a precursor or a large ligand, or was on Mo or a silicide.", "In all 26 whole reactions that were checked against tabulated enthalpies (of metal halides, carbonyls and RuO₄), all four methods put the way from the gaseous precursor to the film too far uphill, by a mean 1.6 to 1.9 eV a molecule (47% to 57% of the mean size). Their spread doesn't show this error, and how it's shared among the steps is unknown.", "That check is of clean faces. Among spectators only two values were checked, water's binding among O on Ru and CO's barrier to burning among O on Rh (with 0.44 of a layer, against the measured 0.5), and the mean absolute error was 0.18 eV (20% of the mean size) in rev-vdW-DF2, 0.33 (37%) in r²SCAN+rVV10, 0.18 (21%) in optB88-vdW and 0.27 (30%) in RPBE. These are too few for a pass.", "A lower arrangement may exist. A fragment that is no step's reactant has seldom had such a start.", "Of 161 random states and tops on covered faces, a search twice as long from another seed found one lower by over 0.1 eV for 29 (18%), by 1.12 eV at most, and only a higher one for 25. It found one for 1 of the 2 that had none.", "In 14 random cases with no spin in the narrower cells, VASP's r²SCAN+rVV10 gave the saddles' heights over their two ends within 0.008 eV of this program's on average (1.0% of their mean size), and 0.04 eV at worst."], "outcome": "The top is a saddle that was converged on DFT's forces, with a negative curvature along its mode. DFT relaxations from its two sides gave the structures before and after it. Those could stop at 0.05 eV/Å, so either may be a shelf and no true minimum. It's the highest point of a path of several stages, not all of which DFT followed.", "top_above_the_free_molecule_eV": {"covered": {"rev-vdW-DF2": -0.24, "r²SCAN+rVV10": -0.32, "optB88-vdW": -0.4, "RPBE": 0.85, "range": "1.25 eV, 276% of their mean size (0.16 eV without RPBE)", "signs": "differ, but only by RPBE's"}, "clean": {"rev-vdW-DF2": -3.48, "r²SCAN+rVV10": -4.07, "optB88-vdW": -3.59, "RPBE": -1.91}}, "rise_of_the_top_from_the_clean_face_eV": {"rev-vdW-DF2": 3.24, "r²SCAN+rVV10": 3.75, "optB88-vdW": 3.18, "RPBE": 2.76, "range": "0.99 eV, 31% of their mean size (0.57 eV without RPBE)", "signs": "agree"}, "in_rev-vdW-DF2": {"apart": {"MoF4*": "Mo to 6 B and 1 Mo; F to 1 B"}, "along_the_path": {"before": {"eV_against_the_top_on_the_structures_mesh": -0.81, "parting_Mo1–O6_Å": 1.87, "bonded": "Mo to 1 B; O to 1 B"}, "top": {"eV_against_the_top_on_the_structures_mesh": 0.0, "parting_Mo1–O6_Å": 2.85, "bonded": "Mo to 1 B; O to 1 B"}, "after": {"eV_against_the_top_on_the_structures_mesh": -1.28, "parting_Mo1–O6_Å": 4.75, "bonded": "Mo to 2 B; O to 2 B"}}, "at_the_top": {"bonds_to_the_slab_Å": {"Mo1–B(l)": [2.18], "O6–B(l)": [1.26]}, "own_bonds_Å": {"Mo1–F2": 1.84, "Mo1–F3": 1.88, "Mo1–F4": 1.84, "Mo1–F5": 1.86}, "bader_charge_e": -1.1, "bader_charges_e": {"Mo1": 2.4, "F2": -0.53, "F3": -0.58, "F4": -0.52, "F5": -0.56, "O6": -1.32}, "work_function_eV": {"the_layer_alone": 5.95, "with_it": 6.37}, "structure_Å": "Mo1 0.00 0.00 3.68; F2 -1.63 0.35 4.45; F3 0.31 1.85 3.78; F4 1.52 -0.08 4.71; F5 -0.41 -1.78 4.05; O6 2.13 -1.65 2.73; B(l) -0.15 0.00 1.51; B(l) 2.75 -2.07 1.72"}}, "notes": ["In rev-vdW-DF2 the minimum just before the top lies 0.49 eV below the lowest state that the reactant's own search found, so no energy or rate is taken from that state."], "doubts": ["Some of these results are doubtful; see the notes after them."], "notes_on_the_results": {"doubts": ["In rev-vdW-DF2 1 of 5 starts of MoF4* didn't stay as they were. The lowest of those became MoF2* + 2 F*, 1.15 eV below the given state, which may be short-lived.", "In MoF4* one Mo–F bond is 2.52 Å, against another's 1.88, so that ligand has nearly left."]}, "run_times": ["a search for a fragment's layers with the learned potential PET-MAD (90 atoms): 1,291 s on 16 vCPUs (AMD EPYC).", "anneals by molecular dynamics, and relaxations with a learned potential, and not DFT (90 atoms): 108 s on one shared H100.", "relaxations with a learned potential, and not DFT (90 atoms): 1 s on one shared H100.", "rev-vdW-DF2 relaxation of a slab in our DFT code, 5 runs (90 atoms): 45 to 97 s each on 16 vCPUs (AMD EPYC, Intel Xeon).", "rev-vdW-DF2 single point on a slab in our DFT code, with a search for lower electronic states, 4 runs (90 to 96 atoms): 60 to 539 s each on 16 vCPUs (AMD EPYC, Intel Xeon).", "a search for a fragment's poses with the learned potential PET-MAD (96 atoms): 598 s on 16 vCPUs (Intel Xeon).", "a search for a step's saddles with the learned potential PET-MAD (96 atoms): 1,920 s on 16 vCPUs (Intel Xeon).", "rev-vdW-DF2 search for a saddle and its ends in our DFT code, with the learned potential PET-MAD choosing the steps (96 atoms): 13,217 s on 16 vCPUs (Intel Xeon).", "r²SCAN+rVV10 single point on a slab in our DFT code, with a search for lower electronic states, 2 runs (90 to 96 atoms): 189 to 329 s each on 16 vCPUs (AMD EPYC, Intel Xeon).", "optB88-vdW single point on a slab in our DFT code, with a search for lower electronic states, 2 runs (90 to 96 atoms): 83 to 437 s each on 16 vCPUs (Intel Xeon).", "RPBE single point on a slab in our DFT code, with a search for lower electronic states, 2 runs (90 to 96 atoms): 104 to 106 s each on 16 vCPUs (Intel Xeon).", "rev-vdW-DF2 force constants of an adsorbate by finite differences in our DFT code (96 atoms): 570 s on 16 vCPUs (AMD EPYC)."]}